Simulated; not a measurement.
{"material": "amorphous Ti₇₉Al₂₁ oxide", "family": "optical oxide films and glasses", "design": {"base": "Ti", "second": "Al", "second_percent": 21, "third": null, "third_percent": 0, "fourth": null, "fourth_percent": 0}, "nominal_atomic_percent": {"Al": 7.25, "O": 65.46, "Ti": 27.29}, "method": "One cell of this glass, which learned potentials quenched from the melt and DFT then relaxed. One cell's values scatter about the glass's. Springs kept the hot anions from pairing. So fast a quench leaves more disorder than a real glass has, and the composition may really crystallise or unmix. VASP then calculated the cells in r²SCAN+rVV10 at one k-point, without spin. A cell counts as relaxed if no force is over 0.15 eV/Å. A learned potential proposes how the ions follow a strain or a field, and directions in which it slides are pinned. That can leave one cell's modulus a fifth too high. The moduli are Voigt's averages, an upper bound. Neighbours are counted within 1.32 times the cation's usual distance to its three nearest anions, and their means are over the cations. The mean bond length averages each kind of bond's median. The formation energy is from the elements' crystals and molecules, whose runs had their own cutoff and k-meshes, with no correction. The electrons' responses are plain r²SCAN's. The spectrum is of independent electrons on a finer mesh, with the empty bands raised by HSE06's shift. Tauc's line is fitted where α is 30,000 to 200,000 per cm, and no gap is given where it ends well below the cells' lowest transitions. The index is at 633 nm, from ε∞ in a finite field, with that spectrum's dispersion.", "check_against_measurements": {"summary": "Against measurements on dense films and bulk glasses of oxides and oxynitrides, this method's mean error, and its root-mean-square error in a change, were: density 1% low and 5% (45 cases); Young's modulus 18% low and 21% (29 cases); index 1% high and 3% (34 cases); dielectric constant κ 3% low and 37% (76 cases); Tauc gap 13% low and 23% (31 cases, and 1 with no value). Over amorphous materials of all sorts, they were 1% high and 2% for 50 bond lengths, and 1% high and 13% for 53 coordination numbers. No formation energy or thermal conductivity was compared.", "properties": {"density": {"bar": "met", "least_change_taken_as_resolved": "12%"}, "Young's modulus": {"bar": "missed, with an error in a change of 21% (23% among films), against a bar of 11% and 64% for predicting no change", "least_change_taken_as_resolved": "26%"}, "refractive index": {"bar": "missed, with an error in a change of 4.1% among films, against a bar of 3.5% and 19% for predicting no change", "least_change_taken_as_resolved": "7%"}, "dielectric constant κ": {"bar": "missed, with an error in a change of 37% (45% among films), against a bar of 15% and 90% for predicting no change", "least_change_taken_as_resolved": "57%"}, "Tauc gap": {"bar": "missed, with an error in a change of 23%, against a bar of 9% and 39% for predicting no change", "least_change_taken_as_resolved": "26%"}, "mean bond length": {"bar": "missed, with an error in a change of 2.7% among films, against a bar of 2% and 22% for predicting no change", "least_change_taken_as_resolved": "4%"}, "mean coordination number": {"bar": "missed, with an error in a change of 13% (15% among films), against a bar of 10% and 69% for predicting no change", "least_change_taken_as_resolved": "17%"}}}, "atoms_in_the_cell": {"Al": 8, "O": 66, "Ti": 27}, "density_g_per_cm3": 3.636, "youngs_modulus_gpa": 132.648, "mean_coordination": 5.429, "mean_bond_length_angstrom": 1.928, "formation_energy_ev_per_atom": -3.262, "static_dielectric_constant": 20.992, "refractive_index": 2.216, "tauc_gap_ev": 4.121, "bulk_modulus_gpa": 112.028, "shear_modulus_gpa": 50.914, "electronic_dielectric_constant": 4.647, "hse06_gap_between_levels_at_gamma_ev": 4.06, "failures": [], "structure_from_the_learned_potential": {"cubic_cell_side_angstrom": 10.538, "positions_angstrom": {"Al": [[5.064, 5.832, 1.712], [9.841, 6.001, 2.418], [2.344, 5.036, 10.289], [3.633, 7.694, 9.323], [5.449, 7.511, 4.497], [7.66, 3.983, 7.732], [8.611, 7.562, 4.759], [0.725, 1.123, 0.47]], "O": [[1.664, 1.683, 2.044], [4.454, 7.978, 0.318], [0.836, 7.249, 1.577], [4.38, 3.418, 5.986], [2.524, 3.659, 4.117], [7.903, 0.312, 4.662], [7.414, 2.014, 7.607], [2.055, 1.124, 9.882], [2.023, 6.422, 4.019], [7.038, 0.771, 9.84], [8.008, 3.351, 1.338], [9.351, 8.578, 0.51], [10.052, 7.489, 8.643], [5.641, 5.928, 5.229], [0.929, 1.793, 5.023], [0.515, 5.04, 9.926], [4.314, 1.443, 9.048], [7.845, 5.762, 8.275], [3.253, 5.77, 6.351], [2.659, 3.432, 0.447], [0.131, 4.203, 4.795], [9.648, 7.529, 3.346], [1.009, 9.995, 1.147], [6.223, 5.791, 0.405], [0.759, 9.988, 3.644], [1.798, 3.432, 6.68], [7.051, 8.224, 9.465], [7.121, 3.861, 5.903], [9.268, 8.036, 6.335], [9.049, 10.212, 2.646], [10.085, 10.363, 6.023], [3.185, 4.548, 8.803], [0.649, 6.119, 6.588], [10.299, 1.789, 8.026], [5.311, 9.984, 3.511], [10.405, 2.73, 0.615], [4.823, 7.206, 2.833], [1.16, 9.738, 8.145], [8.587, 5.003, 3.264], [9.417, 4.231, 7.063], [8.515, 5.999, 5.549], [5.516, 4.543, 2.85], [4.838, 6.587, 8.497], [3.132, 0.743, 6.634], [7.09, 8.22, 4.211], [3.695, 9.249, 8.584], [9.032, 2.274, 5.458], [8.437, 3.349, 9.336], [3.213, 0.796, 4.185], [5.78, 0.567, 6.096], [9.399, 0.704, 0.126], [2.933, 8.766, 2.646], [3.763, 0.045, 1.21], [5.467, 2.838, 0.243], [6.682, 9.263, 1.392], [7.047, 1.16, 2.158], [2.113, 6.883, 9.758], [0.548, 4.701, 2.297], [4.438, 8.548, 5.496], [9.824, 2.131, 3.1], [5.9, 3.958, 8.301], [4.324, 2.206, 2.25], [8.763, 10.033, 8.516], [6.331, 2.523, 4.115], [9.25, 5.962, 0.713], [3.312, 5.716, 1.269]], "Ti": [[5.94, 2.767, 2.149], [9.517, 6.289, 7.188], [0.968, 3.22, 3.152], [8.747, 1.747, 1.661], [9.399, 4.119, 0.15], [2.295, 0.046, 2.72], [10.347, 9.003, 2.09], [7.067, 9.981, 3.174], [10.098, 9.297, 7.508], [0.043, 2.813, 6.539], [4.683, 9.102, 1.664], [4.368, 10.299, 5.357], [6.512, 6.498, 9.351], [0.198, 6.88, 10.222], [5.918, 2.14, 9.15], [7.857, 9.504, 10.391], [3.61, 2.003, 0.442], [8.745, 1.347, 8.875], [8.801, 4.295, 4.843], [7.116, 1.735, 5.627], [9.89, 0.596, 4.437], [2.527, 6.979, 2.449], [4.306, 4.879, 7.586], [5.552, 4.209, 4.793], [2.738, 0.154, 8.394], [2.732, 2.297, 5.475], [1.813, 5.266, 5.481]]}}, "structure_relaxed_by_dft": {"cubic_cell_side_angstrom": 10.541, "positions_angstrom": {"Al": [[5.056, 5.846, 1.71], [9.849, 6.019, 2.416], [2.344, 5.03, 10.305], [3.637, 7.689, 9.326], [5.463, 7.528, 4.49], [7.666, 3.978, 7.753], [8.604, 7.56, 4.763], [0.731, 1.137, 0.473]], "O": [[1.672, 1.687, 2.044], [4.452, 7.962, 0.32], [0.823, 7.26, 1.588], [4.396, 3.396, 5.954], [2.515, 3.65, 4.109], [7.887, 0.342, 4.65], [7.42, 2.003, 7.624], [2.057, 1.138, 9.883], [2.037, 6.421, 4.025], [7.042, 0.751, 9.847], [8.005, 3.356, 1.334], [9.349, 8.597, 0.508], [10.057, 7.471, 8.641], [5.67, 5.953, 5.228], [0.92, 1.788, 5.043], [0.518, 5.041, 9.966], [4.323, 1.424, 9.059], [7.842, 5.755, 8.274], [3.277, 5.744, 6.351], [2.688, 3.431, 0.452], [0.122, 4.191, 4.8], [9.644, 7.541, 3.35], [1.013, 10.006, 1.147], [6.212, 5.781, 0.402], [0.752, 10.007, 3.631], [1.811, 3.441, 6.666], [7.028, 8.214, 9.469], [7.122, 3.871, 5.952], [9.232, 8.015, 6.355], [9.036, 10.225, 2.649], [10.061, 10.321, 6.01], [3.165, 4.526, 8.807], [0.648, 6.108, 6.582], [10.302, 1.773, 8.007], [5.292, 9.984, 3.504], [10.413, 2.747, 0.649], [4.836, 7.226, 2.827], [1.157, 9.748, 8.142], [8.61, 4.994, 3.245], [9.413, 4.227, 7.076], [8.537, 5.981, 5.524], [5.485, 4.553, 2.85], [4.825, 6.572, 8.502], [3.131, 0.748, 6.641], [7.096, 8.243, 4.215], [3.697, 9.249, 8.592], [9.038, 2.266, 5.475], [8.447, 3.339, 9.339], [3.198, 0.799, 4.19], [5.75, 0.626, 6.051], [9.411, 0.717, 0.131], [2.932, 8.771, 2.649], [3.76, 0.034, 1.197], [5.486, 2.832, 0.247], [6.673, 9.268, 1.395], [7.04, 1.169, 2.144], [2.113, 6.883, 9.764], [0.573, 4.735, 2.314], [4.446, 8.549, 5.499], [9.814, 2.142, 3.105], [5.903, 3.95, 8.324], [4.349, 2.189, 2.255], [8.786, 10.023, 8.534], [6.451, 2.615, 4.089], [9.248, 5.973, 0.712], [3.307, 5.72, 1.275]], "Ti": [[5.959, 2.784, 2.141], [9.503, 6.268, 7.185], [0.964, 3.233, 3.144], [8.755, 1.748, 1.66], [9.391, 4.127, 0.152], [2.3, 0.042, 2.703], [10.341, 9.016, 2.097], [7.054, 10.009, 3.173], [10.1, 9.274, 7.508], [0.053, 2.82, 6.534], [4.689, 9.095, 1.661], [4.351, 10.3, 5.354], [6.5, 6.485, 9.351], [0.197, 6.895, 10.229], [5.923, 2.127, 9.158], [7.84, 9.495, 10.387], [3.629, 1.995, 0.444], [8.764, 1.332, 8.87], [8.791, 4.272, 4.823], [7.124, 1.768, 5.638], [9.887, 0.598, 4.442], [2.518, 6.985, 2.448], [4.305, 4.859, 7.605], [5.572, 4.239, 4.787], [2.733, 0.153, 8.401], [2.749, 2.294, 5.471], [1.82, 5.261, 5.488]]}}, "run_times": ["melt and quench on the learned potential PET-MAD-S 1.6 (with VASP's single points, to correct its pressure), 6 runs (96 to 104 atoms): 3,726 to 5,512 s each on 4 vCPUs (AMD EPYC, Intel Xeon).", "r²SCAN+rVV10 relaxation in VASP, 6 runs (96 to 104 atoms): 433 to 5,343 s each on 16 vCPUs (AMD EPYC, Intel Xeon).", "r²SCAN response to a field in VASP, 4 runs (96 to 101 atoms): 851 to 1,920 s each on 16 vCPUs (AMD EPYC, Intel Xeon).", "r²SCAN+rVV10 force constants in VASP, 4 runs (96 to 101 atoms): 756 to 1,963 s each on 16 vCPUs (AMD EPYC).", "r²SCAN+rVV10 elastic constants in VASP, 6 runs (96 to 104 atoms): 1,155 to 2,435 s each on 16 vCPUs (AMD EPYC, Intel Xeon).", "HSE06 levels in VASP, 4 runs (96 to 101 atoms): 194 to 275 s each on 16 vCPUs (AMD EPYC).", "r²SCAN optical spectrum in VASP, 4 runs (96 to 101 atoms): 435 to 1,121 s each on 16 vCPUs (AMD EPYC, Intel Xeon)."]}